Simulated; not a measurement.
{"formula": "K2Hf2O5", "space_group": "Pnna", "property": "Bader charges", "method": {"name": "r²SCAN, with Bader's analysis of the density", "program": "our DFT code", "known_error": "In our tests on over 100 crystals, our DFT code's and VASP's mean charges of an element differed by 0.01 e in the median, and by about 0.3 e at most, in perchlorates, where our DFT code's match a calculation with all the electrons."}, "notes": ["A Bader charge is not an oxidation state: in a salt it's usually smaller, and in an alloy it also counts how the atoms share the space.", "Our own script averages the atoms' charges, and gives any maximum of the density on a bond between two like atoms of a non-metal or metalloid to those atoms.", "The values leave out spin–orbit coupling.", "The remaining notes are on the crystal's structure and ground state.", "The gap in r²SCAN is typically 20 to 30% too narrow, by our tests."], "values": {"mean_charges_e": {"K": 0.84, "Hf": 2.66, "O": -1.4}, "mean_basin_volumes_Å3": {"K": 18.5, "Hf": 10.3, "O": 15.5}}, "structure": {"cell": {"a": 5.812, "b": 10.7, "c": 8.692}, "sites": [["K", "8e", 0.0678, 0.1668, 0.0751], ["Hf", "8e", 0.0324, 0.0763, 0.6598], ["O", "4c", 0.25, 0, 0.2456], ["O", "4c", 0.25, 0, 0.8245], ["O", "4d", 0.4932, 0.25, 0.25], ["O", "8e", 0.1276, 0.6066, 0.9493]], "relaxed_in": "r²SCAN", "starting_structure": "a calculated one from the Materials Project"}, "ground_state": {"method": "r²SCAN", "program": "our DFT code", "energy_above_hull_meV_per_atom": 5, "magnetic_order": "none"}, "run_times": {"this_property": ["Our DFT code, r²SCAN single point with Bader charges (36 atoms, 80 k-points): 26 s on 16 vCPUs (AMD EPYC)."]}}